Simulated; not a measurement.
{"formula": "Ta6FeAs2", "space_group": "P-62m", "property": "magnetocrystalline anisotropy and orbital moments", "method": {"name": "r²SCAN with spin–orbit coupling, in the projected form, by second variation, summed by tetrahedra", "program": "dft", "known_error": "On 20 ferromagnetic metals in our tests, given their measured structures and orders, it had the measured easy direction for 16 and the anisotropy constant within a factor of two for 10, but another order can reverse its sign. r²SCAN has no unique form for spins that can tilt. On 60 random magnets with small cells, in the DFT code but with smearing, older PAW data and coarser k-meshes, the spin–orbit part in its multicollinear form, which we trust less, differed from the projected form's by a median of 21%, and had the other sign for 6. In the projected form, second variation came within 10% of self-consistent runs for 56 of the 58 of those that had both."}, "notes": ["With so heavy an element, second variation can be a third off a self-consistent result.", "The anisotropy is for 0 K, and includes the dipolar energy. We haven't tested the orbital moments against measurements.", "The remaining notes are on the crystal's structure and ground state.", "r²SCAN puts the magnetic metals Cr, Fe and Co too low in energy beside many of their compounds, so one that has been made can seem unstable, most of all where that element is among its competing phases."], "caution": "The crystal's structure or ground state is in some doubt; see the notes after the results.", "structure": {"cell": {"a": 7.052, "c": 3.414}, "sites": [["Ta", "3f", 0.4086, 0, 0], ["Ta", "3g", 0.7516, 0, 0.5], ["Fe", "1a", 0, 0, 0], ["As", "2d", "1/3", "2/3", 0.5]], "relaxed_in": "r²SCAN", "starting_structure": "a calculated one from the Alexandria database"}, "values": {"anisotropy_constant_MJ_per_m3": 0.61, "anisotropy_energy_meV_per_magnetic_atom": 0.56, "easy_axis": "c", "direction_is_clear_of_the_k_point_error": true, "orbital_moments_μB": {"spins along c": {"Fe": 0.03}, "spins along a": {"Fe": 0.032}}}, "ground_state": {"method": "r²SCAN", "program": "dft", "energy_above_hull_meV_per_atom": 76, "magnetic_order": "antiferromagnetic", "kind_of_order_is_decided_in_this_method": false}, "notes_on_the_results": {"notes": ["In the calculated order, spins are opposed in all of the Fe–Fe pairs at 3.41 Å. The real crystal's pattern can be another.", "Spin–orbit coupling is added to the collinear state by second variation. In r²SCAN the spin moments within atomic spheres are Fe ±0.60 μB.", "The easy axis is c. Spins at right angles to it, along a, cost 0.56 meV per magnetic atom more, so K = 0.61 MJ/m³, to within about 0.09 from the k-points and how they are summed.", "In meV per magnetic atom, the energy along a less that along c is made of +0.388 from spin–orbit coupling in second variation with smearing, +0.170 from removing the smearing and −0.001 from the dipolar fields between the atoms (without a sample's shape). Half the change in each element's spin–orbit energy is Ta +0.344, Fe +0.000, As +0.008. That splits what two elements cause together equally between them, and would add up to the first part if second order were exact.", "Orbital moments are means over a site's atoms, projected on orthogonalised (Löwdin) atomic orbitals, in second variation, and positive where parallel to the atom's spin.", "The dipolar part is summed over the spin density of the run without spin–orbit coupling. It leaves out each atom's field on itself, taking an atom to be all the points that lie nearest to it.", "In its projected form, r²SCAN sees the spin density only along the direction that is being tested, so a tilt of the spins away from that direction has no exchange field.", "The finest k-mesh has 4,374 points. The directions' energies are summed on it by tetrahedra, which have no smearing but converge more slowly with the k-mesh. The density, the spin and orbital moments and the elements' shares have a Gaussian smearing of 0.1 eV. The PAW data and the cutoff, of 561 eV, are the defaults of the DFT code.", "The remaining notes are on the crystal's structure and ground state.", "The magnetic order is undecided, since the lowest states are too close to rank with confidence. DFT often gives a metal weak moments that the real one lacks, so this one's may not be real."]}, "run_times": {"this_property": ["r²SCAN single point (18 atoms, 162 k-points, spin-polarised): 3.1 min on 8 vCPUs (Intel Xeon).", "NumPy and SciPy, dipolar sum over the spin density: 23 s on 8 vCPUs (Intel Xeon).", "r²SCAN single point with force-theorem magnetic anisotropy, continued from the converged state, 2 runs (18 atoms, 162 k-points, spin-polarised): 24 min (1,296-point k-mesh for the non-self-consistent bands) and 59 min (4,374-point k-mesh for the non-self-consistent bands) on 8 vCPUs (Intel Xeon).", "Together these used 11 vCPU-hours."]}}